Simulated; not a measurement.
{"formula": "Cs2Zn(SO4)2·6H2O", "space_group": "P2_1/c", "property": "orbital make-up of the electronic states", "method": {"name": "r²SCAN, with Löwdin's projections of the states", "program": "our DFT code", "known_error": "In our tests on 61 crystals, our DFT code and VASP agreed within 0.05 eV on a centre and 1 point on a share nine times in ten, but another choice of orbitals often changes a share by 10 to 60% of itself, and typically moves a centre by 0.1 eV, or by 0.3 for an early metal's d and 0.7 for a metal's p."}, "notes": ["Our DFT code projects the states on free atoms' orbitals, made orthogonal by Löwdin's method, and our own script averages over energy, so counts and shares are approximate.", "A shell's centre is the mean energy of the middle 80% of its filled states, over all its element's atoms, and its marks are the means around their 10% and 90% points. Its count includes its share of the bonds, so a formally empty shell has one too.", "What a shell has below the lowest energy that is counted, as in the 2s bands of N, O and F, is left out, so its count can be short.", "In our tests against measurement (in arXiv:1505.05245 and arXiv:2007.11150), r²SCAN put the d states of Zn and Cd 1.6 to 3.2 eV too high.", "Energies are from the valence-band top, and states are counted down to −12 eV, or −17 for Cs 5p and Zn 3d. A shell may have gaps between its marks, so its centre is a mean and needn't be a level. Weight in a distant band can pull a mark far out, and the centre too.", "The shares of the highest filled and the lowest empty state are means over any states that are degenerate with them. Those within 0.3 eV can differ, since a flatter band nearby can outweigh that state.", "The empty d shell of Cs isn't projected on, so the other atoms' shares take in part of that weight.", "These states are calculated without spin–orbit coupling, which would split Cs 5p.", "The remaining notes are on the crystal's structure and ground state.", "The gap in r²SCAN is typically 20 to 30% too narrow, by our tests."], "caution": "Some of these results are doubtful; see the notes after them.", "structure": {"cell": {"a": 6.368, "b": 12.782, "c": 9.282, "beta": 106.84}, "sites": [["Cs", "4e", 0.355, 0.1449, 0.629], ["Zn", "2a", 0, 0, 0], ["H", "4e", 0.0163, 0.6826, 0.653], ["H", "4e", 0.0741, 0.5961, 0.7775], ["H", "4e", 0.0876, 0.1295, 0.2352], ["H", "4e", 0.3085, 0.6392, 0.5235], ["H", "4e", 0.3178, 0.0992, 0.2091], ["H", "4e", 0.333, 0.5603, 0.4026], ["S", "4e", 0.2587, 0.6455, 0.1048], ["O", "4e", 0.0104, 0.1089, 0.8277], ["O", "4e", 0.0579, 0.6818, 0.1415], ["O", "4e", 0.1616, 0.1128, 0.1592], ["O", "4e", 0.1993, 0.5789, 0.969], ["O", "4e", 0.2941, 0.5645, 0.4972], ["O", "4e", 0.3867, 0.7373, 0.0813], ["O", "4e", 0.3971, 0.5832, 0.2332]], "relaxed_in": "r²SCAN", "starting_structure": "a calculated one from the Materials Project"}, "values": {"filled_shells": {"Cs 5p": {"electrons_per_atom": 6.0, "centre_eV": -5.72, "lower_mark_eV": -6.1, "upper_mark_eV": -4.7}, "Zn 3d": {"electrons_per_atom": 10.0, "centre_eV": -3.44, "lower_mark_eV": -5.0, "upper_mark_eV": -1.3}, "H 1s": {"electrons_per_atom": 0.4, "centre_eV": -6.98, "lower_mark_eV": -8.2, "upper_mark_eV": -4.2}, "S 3p": {"electrons_per_atom": 1.2, "centre_eV": -5.59, "lower_mark_eV": -7.0, "upper_mark_eV": -3.7}, "O 2p": {"electrons_per_atom": 5.0, "centre_eV": -3.02, "lower_mark_eV": -7.0, "upper_mark_eV": -0.2}}, "shares_within_0.3_eV_of_the_valence_band_top_percent": {"O 2p": 97, "Zn 3d": 1, "the rest": 1}, "shares_within_0.3_eV_of_the_conduction_band_bottom_percent": {"H 1s": 15, "O 2p": 3, "the rest": 82}, "shares_of_the_highest_filled_state_percent": {"O 2p": 98, "the rest": 2}, "shares_of_the_lowest_empty_state_percent": {"H 1s": 15, "O 2p": 1, "the rest": 84}}, "ground_state": {"method": "r²SCAN", "program": "our DFT code", "energy_above_hull_meV_per_atom": 0, "magnetic_order": "none"}, "notes_on_the_results": {"notes": ["The highest energy at which Cs 5p holds most of the states is −5.69 eV, with no empty range between that and the next filled states.", "The rest of the states lies in shells that aren't named, such as most elements' outer s, or in no orbital, as between the atoms. At the conduction-band bottom it is so large that the named shells are a poor description. Most metals' empty p shells aren't projected on, so their neighbours' counts and shares take in part of that weight."]}, "run_times": {"this_property": ["Our DFT code, r²SCAN single point with density of states (62 atoms, 36 k-points, 315-point k-mesh for the density of states): 2.3 min on 16 vCPUs (AMD EPYC)."]}}